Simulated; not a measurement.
{"formula": "Hf2Co3Si4", "space_group": "Cmce", "property": "relaxed structure and formation energy", "method": {"name": "r²SCAN", "program": "dft", "known_error": "On alloys and other crystals with few anions or none in our tests, it missed measured formation enthalpies by 0.05 eV per atom and volumes by 1.5% on average. Its competing phases and elements may have used any of our builds. Put on one zero, their energies agreed within 0.13 meV per atom in nine of ten, but about one magnetic run in fifty ended in another state."}, "notes": ["A learned potential took the relaxation's first steps, and DFT finished it. No distortion of lower symmetry was looked for, except any that an order of spins or orbitals brings, so the crystal may be unstable against one.", "The values with spin–orbit coupling rest on a further run, with no atom moved. All the others leave it out.", "The hull is built from a list of measured and predicted phases of these elements, in the same method. Most of those were relaxed by a learned potential and then loosely by DFT, which in a few left the potential's cell as it was.", "In our tests the cohesive energies of 22 transition metals missed by 0.4 eV per atom on average, and a compound carries its elements' errors in proportion.", "The states at the Fermi level are averaged over about 0.1 eV.", "A label such as Co1 counts that element's sites, in the structure's order.", "The formation energy is relative to hcp Hf, ferromagnetic fcc Co (lower in r²SCAN than its usual form) and diamond Si.", "r²SCAN puts the magnetic metals Cr, Fe and Co too low in energy beside many of their compounds, so one that has been made can seem unstable, most of all where that element is among its competing phases. In our tests, the formation energies of CoSb, Co₂P, Zr₂Co, HfCo₂, FeGe, FeSi and Cr₃Si lay about 0.1 to 0.2 eV per atom above measured ones, but those of Pt's alloys with Cr or Fe (CrPt₃, FePt, FePt₃ and Fe₃Pt) lay about as far below."], "values": {"formation_energy_eV_per_atom": -0.695, "energy_above_hull_meV_per_atom": 4, "cohesive_energy_eV_per_atom": 5.76, "band_gap_eV": 0.0, "states_at_fermi_level_per_eV_per_atom": 0.45, "unenhanced_sommerfeld_coefficient_mJ_per_K2_per_mol_of_atoms": 1.06, "density_g_per_cm3": 9.15, "volume_Å3_per_atom": 13.03, "magnetic_order": "none", "formation_energy_with_spin_orbit_eV_per_atom": -0.696, "band_gap_with_spin_orbit_eV": 0.0, "states_at_fermi_level_with_spin_orbit_per_eV_per_atom": 0.45, "dimensions_of_bonding": 3, "is_polar": false, "nearest_neighbours_Å": {"Co–Si": 2.28, "Hf–Si": 2.74}, "neighbours": {"Hf": "8 Si at 2.74 to 3.01 Å, 7 Co at 2.75 to 3.18 Å and 3 Hf (1 at 3.16 and 2 at 3.27 Å)", "Co1": "6 Si (4 at 2.28 and 2 at 2.45 Å) and 6 Hf (4 at 3.02 and 2 at 3.05 Å) [icosahedron]", "Co2": "5 Si (1 at 2.29, 2 at 2.33 and 2 at 2.34 Å), 2 Co at 2.57 Å and 4 Hf (2 at 2.75 and 2 at 3.18 Å)", "Si1": "3 Co (2 at 2.28 and 1 at 2.29 Å), 4 Si (2 at 2.57 and 2 at 2.74 Å) and 4 Hf (2 at 2.74 and 2 at 2.81 Å)", "Si2": "5 Co (2 at 2.33, 2 at 2.34 and 1 at 2.45 Å), 2 Si at 2.74 Å and 4 Hf (1 at 2.75, 2 at 2.81 and 1 at 3.01 Å)"}, "lowest_mixture_of_other_formulas": [{"formula": "Hf4Co4Si7", "space_group": "I4/mmm", "share_of_atoms": 0.556, "formation_energy_eV_per_atom": -0.736, "structure_is_from": "the Materials Project"}, {"formula": "HfCo2Si2", "space_group": "I4/mmm", "share_of_atoms": 0.37, "formation_energy_eV_per_atom": -0.689, "structure_is_from": "the Materials Project"}, {"formula": "CoSi", "space_group": "P2_13", "share_of_atoms": 0.074, "formation_energy_eV_per_atom": -0.479, "structure_is_from": "the Materials Project"}], "energy_above_that_mixture_meV_per_atom": 4}, "structure": {"cell": {"a": 5.142, "b": 13.562, "c": 6.727}, "sites": [["Hf", "8f", 0, 0.1056, 0.4003], ["Co", "4a", 0, 0, 0], ["Co", "8e", 0.25, 0.2686, 0.25], ["Si", "8e", 0.25, 0.4374, 0.25], ["Si", "8f", 0, 0.1801, 0.0196]], "relaxed_in": "r²SCAN", "before_relaxation": {"source": "a calculated one from the Alexandria database", "space_group": "Cmce", "cell": {"a": 5.181, "b": 13.671, "c": 6.772}, "sites": [["Hf", "8f", 0, 0.1055, 0.4006], ["Co", "4a", 0, 0, 0], ["Co", "8e", 0.25, 0.2689, 0.25], ["Si", "8e", 0.25, 0.4379, 0.25], ["Si", "8f", 0, 0.18, 0.0207]]}}, "notes_on_the_results": {"notes": ["Another structure of this formula, one from the Materials Project in space group Pbcn, lies 5 meV per atom below the crystal, which counts as a tie, and has nearly the same volume.", "The relaxed crystal is itself among the listed phases, one built by analogy with a form of Hf₂Ni₃Si₄.", "No lower state came from starting with parallel or opposed spins."]}, "run_times": {"relaxation_and_ground_state": ["The learned potential PET-OMat, first guess at the structure, which DFT may not use (18 atoms): 8 s on 4 vCPUs (Intel Xeon).", "r²SCAN single point, 3 runs (18 atoms): from 23 s (160 k-points, light settings) to 42 s (48 k-points, spin-polarised) on 4 vCPUs (Intel Xeon), summing to 91 s.", "r²SCAN single point, 14 runs: from 8 s (18 atoms, 420 k-points) to 2.1 min (36 atoms, 96 k-points, spin-polarised, light settings) on 16 vCPUs, summing to 7.2 min.", "r²SCAN relaxation (18 atoms, 160 k-points, 6 steps): 23 s on 16 vCPUs (Intel Xeon).", "r²SCAN single point with band energies (18 atoms, 192 k-points, bands at 190 k-points): 38 s on 16 vCPUs (Intel Xeon).", "r²SCAN single point with density of states (18 atoms, 135 k-points, 1,080-point k-mesh for the density of states): 22 s on 16 vCPUs (Intel Xeon).", "r²SCAN+SOC single point with density of states (18 atoms, 135 k-points, 1,080-point k-mesh for the density of states): 96 s on 16 vCPUs (Intel Xeon).", "Together these used 2.8 vCPU-hours."]}}